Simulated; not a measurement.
{"material": "amorphous SiO₂/largely crystalline HfO₂ with an oxide layer of 50% Be and 50% Ga", "family": "dipole layers between amorphous silica and largely crystalline hafnia", "design": {"dopant": "Be", "codopant": "Ga", "share": 50}, "added_cations_1e14_per_cm2": {"Be": 3.63, "Ga": 3.63}, "method": "Learned potentials made this structure. NEP89 quenched the two films, and PET-MAD relaxed them, and then, with every mass set to 25 u, melted the middle of the stack at 5000 K, held it at 3200 K for 4.5 ps, cooled it to 1400 K in 9 ps and then to 100 K, and relaxed it. r²SCAN at 500 eV (PAW, Γ point, dipole correction) then relaxed it for up to 12 steps, towards 0.12 eV/Å. Atoms tagged 0 stayed where the potentials put them, and those tagged 2 moved as one body. The undoped stacks' and crystalline oxides' values were calculated beforehand in the DFT code, with the same PAW files. A threshold shift is the vacuum step of a blank, which is the same stack with a layer of HfO₂, less this stack's.", "check_against_measurements": "This method missed its check: for six elements, differences between mean shifts were 0.32 V off, where 0.25 was allowed and predicting no change gives 0.44. That supports a large change's direction, and not its size. The other quantities are unchecked. No measured shift was compared for Be. No measured shift was compared for Ga.", "limits": "There is no silicon channel, gate metal or fixed charge, and the layer was put at the interface by hand. The potentials have no explicit long-range electrostatics. PET-MAD's energies favour large dipoles more than r²SCAN's do, so it probably exaggerates differences between layers. The slab's free faces can set its gap. The melt's height is fixed by an assumed volume for each oxide, which the added thickness mostly repeats.", "note": "This is one small glass. Its step scatters from glass to glass by 0.6 to 1.2 V, depending on the layer, so only the mean of many is a prediction. A state's shares are as the DFT code divides it among the atoms, and another division would give other shares.", "zero_of_the_shifts": "The blank only adds HfO₂ to HfO₂, which should shift nothing, yet its vacuum step lies 0.26 ± 0.05 V from that of the stack with no layer, for an unknown cause. So the zero of these shifts is unsure by about that much, and those from the blank were mostly more negative than the measured ones.", "threshold_shift_of_all_cells_V": {"mean": 0.03, "standard_error": 0.076, "cells": 126, "mean_from_the_stack_with_no_layer": 0.293}, "r2SCAN": {"vacuum_step_hafnia_less_silica_eV": -1.113, "slab_gap_eV": 3.521, "highest_filled_state_shares": {"O": 0.96, "Si": 0.0, "Hf": 0.04, "Ga": 0.0, "Be": 0.0}, "lowest_empty_state_shares": {"O": 0.49, "Si": 0.03, "Hf": 0.34, "Ga": 0.12, "Be": 0.02}, "threshold_shift_V": 0.145, "largest_force_left_eV_per_angstrom": 0.071, "dopants": {"Be": {"effective_coordination_number": 3.07, "oxygen_bond_angstrom": 1.588, "share_of_its_oxygens_on_Si": 0.64, "share_of_its_oxygens_on_Hf": 0.45}, "Ga": {"effective_coordination_number": 4.17, "oxygen_bond_angstrom": 1.886, "share_of_its_oxygens_on_Si": 0.53, "share_of_its_oxygens_on_Hf": 0.53}}, "Si_O_Si_bridges": 37, "oxygens_on_one_Si": 22, "O_O_bonds": 0}, "structure_from_the_learned_potentials": {"cell_angstrom": [10.5, 10.5, 28.0], "elements": "O O O Si O O Si O O Si Si Si O O Si Si O Si O Si O Si Si Si O O Si O Si O O O Si Si O O Si O O Si O O Si O O O O O O O O O O Si O Si Si O O Si O O O O O O O O Si O O O O Hf Hf O O O O O O O O Hf Hf O O Hf O O O Hf O O O O Hf Hf O O O O Hf O Hf O O O Hf O Hf Hf O O O O O Hf Hf Hf O O O Hf Hf O O Hf O Hf O O O Hf O Hf O O O O Hf O Hf O O O O O Ga O Be Be O O O O O Be Ga Ga Be Ga", "tags": "011011110011110001000010000011011101011110111101000011001110011110001010212112212221211212111111112222111222212212111221122122111222221121122211111111111111111111", "positions_angstrom": [[9.99, 1.163, 5.318], [7.401, 1.121, 10.879], [3.234, 9.774, 9.678], [6.334, 0.602, 7.107], [10.339, 8.303, 9.271], [5.603, 5.855, 11.79], [7.423, 1.475, 12.439], [0.886, 6.873, 12.918], [8.33, 4.993, 7.81], [7.31, 4.896, 9.074], [0.303, 1.689, 9.237], [4.461, 8.764, 9.792], [3.75, 1.375, 11.275], [2.223, 7.104, 14.817], [10.016, 8.405, 7.698], [2.273, 7.023, 6.928], [2.165, 5.665, 6.03], [8.583, 4.295, 13.55], [5.89, 4.426, 8.394], [10.462, 2.546, 6.107], [2.137, 4.033, 8.099], [7.879, 7.685, 5.884], [4.083, 6.063, 11.259], [8.198, 4.75, 6.193], [9.816, 9.944, 7.197], [5.176, 10.099, 6.555], [4.969, 8.501, 6.777], [7.59, 0.715, 6.089], [4.457, 1.924, 12.589], [7.236, 6.306, 9.879], [8.616, 7.689, 7.322], [1.328, 10.089, 17.094], [7.734, 0.123, 14.788], [9.714, 9.353, 10.315], [2.608, 6.528, 8.453], [8.04, 3.873, 10.08], [9.007, 10.452, 5.872], [3.424, 5.921, 12.794], [3.276, 5.011, 10.363], [7.007, 10.261, 10.052], [9.527, 4.358, 14.879], [3.49, 7.952, 6.333], [2.032, 5.964, 13.633], [8.121, 9.156, 10.35], [10.012, 0.335, 9.777], [3.686, 1.642, 14.027], [8.546, 9.016, 5.121], [9.336, 5.094, 12.302], [6.987, 0.029, 8.472], [0.841, 7.789, 6.977], [8.214, 6.169, 5.35], [1.482, 3.083, 5.746], [5.64, 9.579, 10.565], [1.331, 8.71, 17.946], [6.249, 7.796, 6.039], [5.566, 3.624, 6.995], [2.076, 5.203, 9.24], [8.02, 2.908, 12.923], [1.874, 1.31, 9.381], [2.477, 4.132, 6.514], [10.492, 2.224, 7.689], [5.88, 1.15, 12.913], [4.817, 3.468, 12.532], [3.969, 7.564, 10.75], [1.731, 4.501, 14.144], [5.664, 2.043, 7.307], [4.088, 3.887, 6.367], [4.992, 8.235, 8.366], [2.581, 0.47, 10.564], [6.736, 4.058, 5.946], [0.638, 5.394, 9.946], [9.41, 3.754, 5.763], [3.536, 0.37, 20.866], [6.154, 8.898, 17.551], [2.124, 5.626, 21.35], [4.773, 2.594, 18.852], [9.538, 7.1, 14.624], [8.744, 2.128, 22.83], [8.746, 9.124, 22.831], [1.736, 3.832, 17.036], [1.008, 0.377, 21.065], [6.26, 3.878, 21.066], [0.686, 9.128, 22.877], [5.225, 4.964, 13.773], [10.04, 0.376, 22.458], [2.248, 5.692, 19.248], [2.194, 8.991, 19.274], [2.124, 9.126, 21.351], [4.284, 4.173, 15.269], [8.745, 5.628, 22.833], [9.73, 5.593, 17.076], [6.307, 4.035, 18.746], [7.381, 2.266, 19.169], [5.933, 0.434, 17.373], [4.624, 5.202, 18.596], [4.935, 7.311, 17.168], [8.68, 7.129, 18.464], [4.85, 0.722, 15.493], [8.788, 7.371, 20.873], [3.494, 9.124, 22.824], [8.788, 0.372, 20.874], [0.686, 2.127, 22.878], [7.247, 7.341, 14.641], [4.652, 9.214, 18.834], [3.034, 3.895, 18.753], [6.26, 0.379, 21.065], [3.535, 3.874, 20.867], [1.007, 3.876, 21.063], [4.788, 7.376, 22.452], [0.651, 9.382, 14.194], [7.376, 9.128, 21.358], [2.122, 2.128, 21.35], [7.477, 5.636, 19.193], [5.934, 2.127, 22.879], [7.618, 7.442, 16.683], [6.865, 1.411, 15.279], [9.694, 2.228, 17.049], [4.787, 0.376, 22.451], [10.04, 3.876, 22.457], [0.314, 0.306, 15.629], [2.35, 2.001, 19.215], [1.009, 7.376, 21.064], [6.261, 7.378, 21.067], [2.585, 3.069, 15.313], [4.788, 3.876, 22.451], [5.934, 5.626, 22.879], [5.288, 6.907, 14.597], [3.668, 7.206, 18.792], [10.358, 8.133, 18.146], [7.374, 2.128, 21.357], [3.493, 2.125, 22.821], [3.495, 5.628, 22.822], [0.688, 5.625, 22.877], [10.04, 7.376, 22.456], [2.394, 7.66, 17.238], [7.737, 1.812, 17.29], [3.537, 7.372, 20.866], [3.545, 1.565, 16.698], [4.19, 9.444, 15.603], [8.785, 3.875, 20.874], [7.375, 5.627, 21.359], [5.934, 9.129, 22.878], [3.946, 0.788, 18.762], [1.031, 1.884, 14.89], [7.491, 8.723, 18.978], [7.255, 5.154, 14.09], [10.137, 8.804, 11.818], [1.672, 10.418, 11.758], [9.55, 7.041, 12.54], [6.793, 9.316, 14.878], [9.597, 5.802, 15.546], [0.764, 9.615, 12.598], [0.034, 2.718, 10.424], [8.83, 0.015, 15.97], [7.705, 7.317, 12.56], [6.991, 3.565, 16.97], [8.323, 0.386, 13.306], [0.717, 7.811, 14.358], [3.789, 7.668, 15.713], [10.358, 3.879, 16.876], [6.916, 6.588, 11.314], [9.758, 4.309, 10.494]]}, "structure_after_r2SCAN": {"cell_angstrom": [10.5, 10.5, 28.0], "elements": "O O O Si O O Si O O Si Si Si O O Si Si O Si O Si O Si Si Si O O Si O Si O O O Si Si O O Si O O Si O O Si O O O O O O O O O O Si O Si Si O O Si O O O O O O O O Si O O O O Hf Hf O O O O O O O O Hf Hf O O Hf O O O Hf O O O O Hf Hf O O O O Hf O Hf O O O Hf O Hf Hf O O O O O Hf Hf Hf O O O Hf Hf O O Hf O Hf O O O Hf O Hf O O O O Hf O Hf O O O O O Ga O Be Be O O O O O Be Ga Ga Be Ga", "tags": "011011110011110001000010000011011101011110111101000011001110011110001010212112212221211212111111112222111222212212111221122122111222221121122211111111111111111111", "positions_angstrom": [[9.99, 1.163, 5.318], [7.407, 1.096, 10.829], [3.176, 9.655, 9.676], [6.334, 0.602, 7.107], [10.327, 8.287, 9.267], [5.646, 5.737, 11.74], [7.435, 1.372, 12.4], [0.909, 6.761, 12.79], [8.33, 4.993, 7.81], [7.31, 4.896, 9.074], [0.294, 1.647, 9.22], [4.457, 8.718, 9.798], [3.759, 1.288, 11.167], [2.206, 6.921, 14.706], [10.016, 8.405, 7.698], [2.273, 7.023, 6.928], [2.165, 5.665, 6.03], [8.605, 4.183, 13.491], [5.89, 4.426, 8.394], [10.462, 2.546, 6.107], [2.137, 4.033, 8.099], [7.879, 7.685, 5.884], [4.132, 5.978, 11.219], [8.198, 4.75, 6.193], [9.816, 9.944, 7.197], [5.176, 10.099, 6.555], [4.969, 8.501, 6.777], [7.59, 0.715, 6.089], [4.481, 1.808, 12.481], [7.255, 6.31, 9.853], [8.616, 7.689, 7.322], [1.329, 9.913, 17.002], [7.707, -0.063, 14.685], [9.693, 9.325, 10.315], [2.608, 6.528, 8.453], [8.031, 3.856, 10.069], [9.007, 10.452, 5.872], [3.456, 5.79, 12.735], [3.283, 4.963, 10.323], [6.995, 10.228, 10.036], [9.568, 4.221, 14.81], [3.49, 7.952, 6.333], [2.022, 5.81, 13.502], [8.1, 9.118, 10.348], [9.98, 0.315, 9.786], [3.676, 1.504, 13.884], [8.546, 9.016, 5.121], [9.346, 4.999, 12.26], [6.987, 0.029, 8.472], [0.841, 7.789, 6.977], [8.214, 6.169, 5.35], [1.482, 3.083, 5.746], [5.612, 9.579, 10.552], [1.284, 8.5, 17.8], [6.249, 7.796, 6.039], [5.566, 3.624, 6.995], [2.074, 5.198, 9.231], [8.044, 2.786, 12.903], [1.85, 1.22, 9.34], [2.477, 4.132, 6.514], [10.492, 2.224, 7.689], [5.884, 1.015, 12.836], [4.88, 3.342, 12.432], [4.039, 7.497, 10.761], [1.718, 4.334, 13.974], [5.664, 2.043, 7.307], [4.088, 3.887, 6.367], [4.992, 8.235, 8.366], [2.551, 0.384, 10.528], [6.736, 4.058, 5.946], [0.632, 5.377, 9.929], [9.41, 3.754, 5.763], [3.48, 0.114, 20.709], [6.109, 8.695, 17.457], [2.068, 5.371, 21.194], [4.73, 2.347, 18.709], [9.582, 6.954, 14.56], [8.689, 1.872, 22.673], [8.691, 8.868, 22.674], [1.691, 3.611, 16.873], [0.953, 0.122, 20.908], [6.204, 3.623, 20.909], [0.631, 8.872, 22.72], [5.239, 4.811, 13.714], [9.984, 0.121, 22.3], [2.198, 5.439, 19.088], [2.14, 8.722, 19.138], [2.069, 8.871, 21.194], [4.251, 4.017, 15.162], [8.69, 5.373, 22.676], [9.704, 5.39, 17.007], [6.261, 3.796, 18.599], [7.339, 2.018, 19.026], [5.902, 0.212, 17.226], [4.576, 4.961, 18.437], [4.898, 7.1, 17.046], [8.648, 6.905, 18.367], [4.825, 0.518, 15.339], [8.732, 7.116, 20.716], [3.439, 8.869, 22.667], [8.732, 0.116, 20.717], [0.63, 1.872, 22.721], [7.235, 7.192, 14.562], [4.596, 8.996, 18.705], [2.994, 3.646, 18.597], [6.205, 0.124, 20.908], [3.479, 3.618, 20.71], [0.951, 3.621, 20.906], [4.732, 7.121, 22.295], [0.661, 9.25, 14.157], [7.32, 8.872, 21.201], [2.067, 1.872, 21.193], [7.426, 5.398, 19.041], [5.878, 1.871, 22.722], [7.592, 7.265, 16.578], [6.849, 1.23, 15.171], [9.688, 1.98, 16.858], [4.732, 0.12, 22.294], [9.984, 3.62, 22.3], [0.266, 0.186, 15.595], [2.298, 1.754, 19.052], [0.954, 7.12, 20.907], [6.205, 7.123, 20.91], [2.556, 2.888, 15.145], [4.732, 3.621, 22.294], [5.879, 5.371, 22.722], [5.29, 6.754, 14.497], [3.606, 6.953, 18.645], [10.298, 7.954, 17.987], [7.319, 1.872, 21.2], [3.437, 1.869, 22.664], [3.439, 5.372, 22.665], [0.632, 5.37, 22.72], [9.984, 7.12, 22.299], [2.336, 7.442, 17.096], [7.718, 1.574, 17.167], [3.481, 7.117, 20.709], [3.529, 1.395, 16.528], [4.121, 9.262, 15.469], [8.729, 3.62, 20.717], [7.32, 5.372, 21.202], [5.879, 8.873, 22.721], [3.885, 0.554, 18.612], [1.008, 1.697, 14.745], [7.441, 8.498, 18.88], [7.28, 5.022, 14.047], [10.128, 8.752, 11.801], [1.662, 10.37, 11.75], [9.573, 6.951, 12.486], [6.737, 9.153, 14.733], [9.626, 5.68, 15.49], [0.758, 9.542, 12.584], [0.059, 2.692, 10.399], [8.785, -0.232, 15.873], [7.735, 7.218, 12.513], [6.988, 3.33, 16.839], [8.33, 0.253, 13.227], [0.753, 7.682, 14.279], [3.766, 7.482, 15.595], [10.315, 3.668, 16.682], [6.934, 6.523, 11.294], [9.76, 4.269, 10.451]]}, "run_times": ["melt and quench of 2 cells with the learned potential PET-MAD, 64 runs (162 atoms): 2,162 to 5,181 s each on 4 vCPUs (AMD EPYC, Intel Xeon).", "r²SCAN relaxation, 127 runs (162 atoms): 99 to 544 s each on 16 vCPUs (AMD EPYC, Intel Xeon).", "HSE06 single point, 4 runs (162 atoms): 390 to 727 s each on 16 vCPUs (AMD EPYC, Intel Xeon)."]}